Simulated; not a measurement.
{"formula": "BaFe4As12", "space_group": "Im-3", "property": "magnetic ground state among collinear orders", "method": {"name": "r²SCAN", "program": "dft", "known_error": "On metals of V to Ni other than oxides and halides in our tests, it told rightly whether a magnet has a net moment or is an antiferromagnet in 82 of 96, made strong magnets' net moments 14% too large on average, and gave moments to 13 of 22 that have no magnetic order. Its competing phases and elements may have used any of our builds. Put on one zero, their energies agreed within 0.13 meV per atom in nine of ten, but about one magnetic run in fifty ended in another state."}, "notes": ["The moments are spins alone, and a site's is that within a sphere whose radius is about 0.4 of its atom's shortest bond.", "r²SCAN puts the magnetic metals Cr, Fe and Co too low in energy beside many of their compounds, so one that has been made can seem unstable, most of all where that element is among its competing phases.", "Plain r²SCAN's moments in the antiferromagnetic metals that we tested were about right where the measured ones are large, but 1 to 2 μB too high where those are about 2 μB or less. Plain r²SCAN also gives moments, small or large, to many metals that have no magnetic order."], "caution": "Some of these results are doubtful; see the notes after them.", "values": {"magnetic_order": "antiferromagnetic", "kind_of_order_is_decided_in_this_method": false, "net_moment_μB_per_formula_unit": 0.0, "site_moments_μB": {"Fe": [1.36, -1.36, 0.0], "As": [0.05, -0.05, 0.02, -0.02]}, "list_of_orders": [{"order": "parallel spins with other moments on Fe", "energy_meV_per_magnetic_atom": -15.8}, {"order": "the ground state's order (spins opposed in none of the Fe–Fe pairs at 4.19 Å and half at 5.92 Å)", "energy_meV_per_magnetic_atom": -11.9}, {"order": "spins opposed in all of the Fe–Fe pairs at 4.19 Å and none at 5.92 Å (0.9 μB on Fe)", "energy_meV_per_magnetic_atom": -5.7}, {"order": "parallel spins", "energy_meV_per_magnetic_atom": 0}]}, "structure": {"cell": {"a": 8.396}, "sites": [["Ba", "2a", 0, 0, 0], ["Fe", "8c", 0.25, 0.25, 0.25], ["As", "24g", 0, 0.1536, 0.3482]], "relaxed_in": "r²SCAN", "starting_structure": "a calculated one from the Alexandria database"}, "ground_state": {"method": "r²SCAN", "program": "dft", "energy_above_hull_meV_per_atom": 27}, "notes_on_the_results": {"notes": ["By their coarse meshes of k-points, the list's energies can be several meV off.", "The magnetic order is undecided, since a last start reached a state below the one that is given, and no other orders were tried there. Spins are parallel out to 4.20 Å, and opposed in half of the Fe–Fe pairs at 5.94 Å and in half at 7.27 Å. The spins form alternating (110) layers, 5.9 Å apart.", "This is the lowest state, but for one that is told of below, found from 13 collinear starts. The list's distances and energies, per magnetic atom, are from rougher runs with fewer k-points, on the structure relaxed from parallel spins. With the two compared states relaxed and with the full k-points, this state lies 44 meV per magnetic atom below parallel spins. The list leaves out further states, from +16.8 up. The atoms that count as magnetic here are half of the Fe.", "Relaxed from the opposed order's symmetrised structure and larger moments, the crystal reaches a state with parallel spins that lies 7.2 meV per magnetic atom below the state that is given. So it would distort, and the values are the undistorted crystal's.", "In its magnetic order, a distortion strains the crystal by up to 0.6% and shifts atoms by up to 0.05 Å, which is averaged out in the structure that is given.", "The ground state's bands, in r²SCAN, touch or overlap only slightly, and that functional can close a real gap."]}}